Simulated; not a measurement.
{"formula": "Li2NiMn3O8", "space_group": "P4_332", "property": "electric field gradients and quadrupole couplings", "method": {"name": "r²SCAN+U (U = 2.4 eV on Ni and 1.7 eV on Mn)", "program": "our DFT code", "known_error": "In our tests on 74 crystals, none a known magnet or with a U, 83 quadrupole couplings lay typically 10% from the measured ones, but small ones can be far off, and in four salts with nearly degenerate d orbitals Fe's Mössbauer splittings were mostly 1.6 to 3 times too large."}, "notes": ["The gradients are for atoms at rest. Vzz is the tensor's principal value of largest size. A coupling is the size of eQVzz/h, for the isotope's tabulated quadrupole moment Q (Stone, IAEA, INDC(NDS)-0833, 2021). A site's number counts its element's sites in the structure's order.", "The gradient at Ni is less sure than the known error says. In our repeats of gradients over 0.3 × 10²¹ V/m² that passed our other checks, our DFT code's and VASP's sizes differed by over a quarter at 17 of 48 sites of Ni and 12 of 44 of Ir, against 4% of all others.", "The gradients are those of the magnetic state, whose order, uneven filling of the orbitals or slight distortion can give a site a gradient or an asymmetry that the structure's symmetry forbids. Where it makes a site's atoms differ, the largest is given. An NQR line leaves out the hyperfine field of that order, which would split it.", "The remaining notes are on the crystal's structure and ground state.", "In our tests on oxides, the gap in r²SCAN with a U missed measured ones by 0.5 eV on average, and was about as often too wide as too narrow.", "r²SCAN+U can choose the wrong magnetic order, or give one to a crystal that really has none."], "values": {"sites": {"Li": {"Vzz_1e21_V_per_m2": 0.048, "asymmetry": 0.0, "isotope": "7Li", "quadrupole_coupling_size_MHz": 0.046, "highest_NQR_line_MHz": 0.023}, "Ni": {"Vzz_1e21_V_per_m2": -1.26, "asymmetry": 0.0, "isotope": "61Ni", "quadrupole_coupling_size_MHz": 4.93, "highest_NQR_line_MHz": 2.46}, "Mn": {"Vzz_1e21_V_per_m2": -1.53, "asymmetry": 0.74, "Vzz_axis": "at 58° to its shortest bond (to O)", "isotope": "55Mn", "quadrupole_coupling_size_MHz": 12.2, "highest_NQR_line_MHz": 3.37}, "O1": {"Vzz_1e21_V_per_m2": -2.66, "asymmetry": 0.0, "isotope": "17O", "quadrupole_coupling_size_MHz": 1.64, "highest_NQR_line_MHz": 0.493}, "O2": {"Vzz_1e21_V_per_m2": -5.03, "asymmetry": 0.68, "isotope": "17O", "quadrupole_coupling_size_MHz": 3.11, "highest_NQR_line_MHz": 0.867}}}, "structure": {"cell": {"a": 8.17}, "sites": [["Li", "8c", 0.5036, 0.5036, 0.5036], ["Ni", "4a", 0.125, 0.125, 0.125], ["Mn", "12d", 0.125, 0.6207, 0.6293], ["O", "8c", 0.3655, 0.3655, 0.3655], ["O", "24e", 0.1, 0.8745, 0.1073]], "relaxed_in": "r²SCAN+U (U = 2.4 eV on Ni and 1.7 eV on Mn)", "starting_structure": "a calculated one from the Materials Project"}, "ground_state": {"method": "r²SCAN+U", "program": "our DFT code", "energy_above_hull_meV_per_atom": 0, "magnetic_order": "ferrimagnetic"}, "notes_on_the_results": {"notes": ["By Löwdin's projections, Mn's d orbitals hold 4.98 electrons, and dxy + dx²−y² − (dxz + dyz)/2 − dz² is +0.01, with z along the axis of Vzz. These counts move charge from anions to cations, so they compare only between sites with like neighbours, and to about 0.03 electron. A positive imbalance makes Vzz more positive, but uneven p orbitals, which aren't counted, often outweigh it."]}, "run_times": {"this_property": ["Our DFT code, r²SCAN+U single point with electric field gradients (56 atoms, 5×5×5 k-mesh, spin-polarised): 2.2 min on 16 vCPUs (Intel Xeon).", "Our DFT code, r²SCAN+U single point (56 atoms, 5×5×5 k-mesh, spin-polarised): 76 s on 16 vCPUs (AMD EPYC).", "Together these used 55 vCPU-minutes."]}}